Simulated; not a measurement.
{"property": "core-level binding energies and their shifts (XPS)", "surface": "bare Rh(111)", "species": "WOCl4 (tetrachlorooxotungsten), adsorbed whole. Its W is bonded to 2 Rh of the surface; 1 of its Cl is bonded to 1 Rh of the surface; 2 of its Cl are each bonded to 2 Rh of the surface; its O is bonded to 1 Rh of the surface.", "structure_from": "r²SCAN+rVV10 in our DFT code relaxed it, after a search with a learned potential. It's the lowest structure found in which the adsorbate stays whole, but the search also met a lower product of a reaction. In that functional it lies at -3.80 eV from the clean slab and the free adsorbate.", "series": ["Core levels after adsorption of compounds of W on bare Rh(111), changing the ligands", "Core levels after adsorption of WOCl4 on the close-packed faces of bare metals, changing the metal"], "slab": "The slab was cut from the bulk crystal, with 4 atomic layers. The lowest 2 are held at the bulk's places. Here its cell has 64 Rh, W, O and 4 Cl in all, on 0.99 nm², which makes 1.01 of the added species per nm².", "definition": "A binding energy is the energy that takes one electron out of that atom's core shell, with the other electrons relaxed and the nuclei held, as in the main line of an X-ray photoelectron spectrum (XPS). It counts from the Fermi level. For a shift from a gas, the clean face's work function is added. A shift is this line less the other, so that a positive one is a higher binding energy. Its initial-state part is the change in the depth of the shell's Kohn–Sham level without a hole, and its final-state part is the rest, which is negative where the hole is better screened. Satellites, multiplets and vibrations are left out.", "method": "Plane-wave PAW DFT in VASP 6.6.1, in r²SCAN, RPBE and PBEsol, all on that one structure, with a cutoff of 450 eV, real-space projectors, Gaussian smearing of 0.15 eV, a Γ-centred 3×3 mesh, and the Coulomb kernel cut off across the vacuum. The PAW files are Rh, W_sv_GW, O and Cl_GW. Each energy is the difference of two self-consistent total energies, with and without the hole (ΔSCF). The hole is spherical and has no spin, and the rest of the core is frozen. The runs have no spin. The electron goes to the Fermi level. Our own classical correction, for a charge and its mirror image with the calculated dipole, takes out the repulsion of the hole's periodic images. Charges are Bader's, from critic2, and count the hole's own. They're only a rough guide to a shift, since a hole makes its atom's basin swell, and the border between two atoms of one element moves easily. So a species' gain of Bader electrons overstates what the hole draws from the slab, most of all where its atom is bonded to the surface. A bond here is a distance within about 0.4 Å of the sum of two covalent radii.", "scale": "The calculation gives only differences, so each functional is made to match one measured line of each element, which no shift depends on: W 4f7/2 at 31.4 eV from the Fermi level in tungsten (as given by the X-Ray Data Booklet); Cl 2p3/2 at 207.39 eV in HCl gas (as given by Beach, 1985); O 1s at 539.9 eV in H2O gas (as given by Ozaki et al., 2016); Rh 3d5/2 at 307.2 eV from the Fermi level in rhodium (as given by the X-Ray Data Booklet).", "known_errors": "Our lab check was on faces of metals, clean and with atoms or small molecules. r²SCAN missed 19 measured shifts of the substrate's own top atoms by 0.07 eV on average, or 20% of their mean size (RPBE by 0.06 eV and PBEsol by 0.06 eV), and by 0.1 at most, and had the right sign in 15 of the 15 of 0.2 eV or more. It missed 34 binding energies by 0.20 eV on average, or 0.05% (RPBE by 0.26 eV and PBEsol by 0.27 eV), and by 0.7 at most. In a change of those from one species or surface to another it missed by 0.29 eV, or 23% of the changes' mean size. That met our own marks. It had no case like this one, with such a species on this sort of substrate, so these values' errors may be larger. A transition metal's own line in a compound is less sure: r²SCAN missed 6 measured shifts of Ti, Cr, Fe and Co between gases by 0.45 eV on average, or 18% (HSE06 by 0.30 eV). The scale of W is set in a metallic crystal, and carries over to other materials less well. On such scales r²SCAN's binding energies of gases were off from measurements by -0.1 to +0.1 eV for Sn, -1.2 to -0.3 eV for Ti, -1.1 to -0.3 eV for Cr, +0.3 to +0.4 eV for Fe and +0.2 to +0.9 eV for Co (at most 0.3%), and no other element was tested. A distance between such a line and another element's has that error too, and shifts between like compounds should be surer. On the molecules by which we chose the PAW files, r²SCAN's shifts differed on average from those of all-electron PySCF, whose whole core relaxes, by 0.07 eV for W (1%; 4 molecules; 0.03 eV in the final-state part alone), 0.09 eV for Cl (3%; 7 molecules; 0.03 eV in the final-state part alone) and 0.03 eV for O (2%; 8 molecules; 0.05 eV in the final-state part alone). No all-electron calculation has tested the frozen core of Rh. In tests on Al, Cu or Ru, a line moved by 0.02 eV on average and 0.07 at most with the holes twice as far apart, at the same coverage (6 holes, in PBEsol); by 0.01 eV on average and 0.02 at most with a finer k-mesh (6 holes, in PBEsol); by 0.04 eV on average and 0.14 at most with a cutoff of 600 eV and exact projectors (6 holes, in r²SCAN). At the top of a tall species the holes' distance moved one by 0.11 eV. No thicker slab of a metal was tested. No shift of a surface species from a free molecule was checked against measurements, and such a one also has the error of the face's vacuum level. The lines are for this coverage, and include the field of the species in the other cells. In three PBEsol tests outside metals, a quarter of the coverage moved a line by 0.14 to 0.37 eV, or 14 to 27% of the species' change to the vacuum level. A line also depends on its structure: bonds 0.02 Å shorter moved one molecule's Hf 4f by 0.22 eV.", "doubts_on_the_structure": ["It counts as whole, but has 1 W–Cl bond stretched by over 18%, and so has gone part of the way to a reaction."], "substrate": {"about": "Its own lines are of a hole in a supercell of 64 atoms of the bulk crystal, at the slab's calculated lattice. The scales' crystals have lattices of their own, so even a pure metal's line can differ a little from the one that sets its scale.", "binding_energy_eV": {"Rh 3d5/2": {"r²SCAN": 307.22, "RPBE": 307.22, "PBEsol": 307.22}}, "clean_face's_work_function_eV": {"r²SCAN": 5.14, "RPBE": 4.97, "PBEsol": 5.29}, "work_function_with_the_species_in_r²SCAN_eV": 5.48}, "lines": [{"line": "W 4f7/2", "atom": "W1", "which_is": "W in WOCl4, bonded to O and 4 Cl, and to 2 Rh of the surface", "atoms_like_it_with_itself": 1, "bond_lengths_ang": {"O": [1.74], "Cl": [2.32, 2.35, 2.59, 2.89], "surface Rh": [2.45, 2.75]}, "height_over_the_clean_face's_outermost_heavy_atom_ang": 2.2, "binding_energy_eV": {"r²SCAN": 33.08, "RPBE": 32.94, "PBEsol": 32.9}, "shifts": [{"from": "free WOCl4's W bonded to O and 4 Cl", "eV": {"r²SCAN": -4.67, "RPBE": -4.51, "PBEsol": -4.22}, "initial-state_part_in_r²SCAN_eV": -1.45, "final-state_part_in_r²SCAN_eV": -3.22}], "in_r²SCAN": {"bader_charge_without_and_with_the_hole_e": [2.06, 1.63], "species'_gain_of_bader_electrons_with_the_hole": 1.18, "correction_for_the_hole's_images_already_included_eV": 0.0}}, {"line": "Cl 2p3/2", "atom": "Cl2", "which_is": "Cl in WOCl4, bonded to W, and to 2 Rh of the surface", "atoms_like_it_with_itself": 1, "bond_lengths_ang": {"W": [2.89], "surface Rh": [2.43, 2.45]}, "height_over_the_clean_face's_outermost_heavy_atom_ang": 2.1, "binding_energy_eV": {"r²SCAN": 198.36, "RPBE": 198.43, "PBEsol": 198.49}, "shifts": [{"from": "free WOCl4's Cl bonded to W", "eV": {"r²SCAN": -2.51, "RPBE": -2.5, "PBEsol": -2.24}, "initial-state_part_in_r²SCAN_eV": 0.26, "final-state_part_in_r²SCAN_eV": -2.77}], "in_r²SCAN": {"bader_charge_without_and_with_the_hole_e": [-0.47, -0.02], "species'_gain_of_bader_electrons_with_the_hole": 0.67, "correction_for_the_hole's_images_already_included_eV": -0.01}}, {"line": "Cl 2p3/2", "atom": "Cl3", "which_is": "Cl in WOCl4, bonded to W, and to 2 Rh of the surface", "atoms_like_it_with_itself": 1, "bond_lengths_ang": {"W": [2.59], "surface Rh": [2.49, 2.52]}, "height_over_the_clean_face's_outermost_heavy_atom_ang": 2.1, "binding_energy_eV": {"r²SCAN": 198.74, "RPBE": 198.8, "PBEsol": 198.85}, "shifts": [{"from": "free WOCl4's Cl bonded to W", "eV": {"r²SCAN": -2.13, "RPBE": -2.13, "PBEsol": -1.88}, "initial-state_part_in_r²SCAN_eV": 0.63, "final-state_part_in_r²SCAN_eV": -2.76}], "in_r²SCAN": {"bader_charge_without_and_with_the_hole_e": [-0.46, -0.02], "species'_gain_of_bader_electrons_with_the_hole": 0.69, "correction_for_the_hole's_images_already_included_eV": -0.01}}, {"line": "O 1s", "atom": "O4", "which_is": "O in WOCl4, bonded to W, and to Rh of the surface", "atoms_like_it_with_itself": 1, "bond_lengths_ang": {"W": [1.74], "surface Rh": [2.13]}, "height_over_the_clean_face's_outermost_heavy_atom_ang": 2.2, "binding_energy_eV": {"r²SCAN": 530.53, "RPBE": 530.55, "PBEsol": 530.71}, "shifts": [{"from": "free WOCl4's O bonded to W", "eV": {"r²SCAN": -3.18, "RPBE": -3.14, "PBEsol": -2.87}, "initial-state_part_in_r²SCAN_eV": -0.47, "final-state_part_in_r²SCAN_eV": -2.71}], "in_r²SCAN": {"bader_charge_without_and_with_the_hole_e": [-0.84, -0.61], "species'_gain_of_bader_electrons_with_the_hole": 0.88, "correction_for_the_hole's_images_already_included_eV": 0.0}}, {"line": "Cl 2p3/2", "atom": "Cl5", "which_is": "Cl in WOCl4, bonded to W, and to Rh of the surface", "atoms_like_it_with_itself": 1, "bond_lengths_ang": {"W": [2.35], "surface Rh": [2.39]}, "height_over_the_clean_face's_outermost_heavy_atom_ang": 2.5, "binding_energy_eV": {"r²SCAN": 198.91, "RPBE": 198.95, "PBEsol": 198.97}, "shifts": [{"from": "free WOCl4's Cl bonded to W", "eV": {"r²SCAN": -1.97, "RPBE": -1.99, "PBEsol": -1.76}, "initial-state_part_in_r²SCAN_eV": 0.61, "final-state_part_in_r²SCAN_eV": -2.58}], "in_r²SCAN": {"bader_charge_without_and_with_the_hole_e": [-0.44, 0.0], "species'_gain_of_bader_electrons_with_the_hole": 0.72, "correction_for_the_hole's_images_already_included_eV": -0.01}}, {"line": "Cl 2p3/2", "atom": "Cl6", "which_is": "Cl in WOCl4, bonded to W", "atoms_like_it_with_itself": 1, "bond_lengths_ang": {"W": [2.32]}, "height_over_the_clean_face's_outermost_heavy_atom_ang": 4.4, "doubt": "The hole draws much of an electron from the slab, although it lies over 4 Å above the surface. That state may be weak in a spectrum, whose main line would then lie higher.", "binding_energy_eV": {"r²SCAN": 197.99, "RPBE": 198.08, "PBEsol": 198.1}, "shifts": [{"from": "free WOCl4's Cl bonded to W", "eV": {"r²SCAN": -2.88, "RPBE": -2.85, "PBEsol": -2.63}, "initial-state_part_in_r²SCAN_eV": -0.87, "final-state_part_in_r²SCAN_eV": -2.01}], "in_r²SCAN": {"bader_charge_without_and_with_the_hole_e": [-0.51, 0.04], "species'_gain_of_bader_electrons_with_the_hole": 0.87, "correction_for_the_hole's_images_already_included_eV": -0.11}}, {"line": "Rh 3d5/2", "atom": "Rh7", "which_is": "surface Rh bonded to 9 Rh, and to Cl and W of the species", "atoms_like_it_with_itself": 1, "bond_lengths_ang": {"Rh": "2.68 to 2.81", "species Cl": [2.39], "species W": [2.75]}, "height_over_the_clean_face's_outermost_heavy_atom_ang": 0.2, "binding_energy_eV": {"r²SCAN": 307.06, "RPBE": 307.04, "PBEsol": 307.04}, "shifts": [{"from": "the substrate's own line", "eV": {"r²SCAN": -0.16, "RPBE": -0.18, "PBEsol": -0.18}, "initial-state_part_in_r²SCAN_eV": -0.28, "final-state_part_in_r²SCAN_eV": 0.12}], "in_r²SCAN": {"bader_charge_without_and_with_the_hole_e": [0.0, -0.11], "correction_for_the_hole's_images_already_included_eV": 0.0}}, {"line": "Rh 3d5/2", "atom": "Rh8", "which_is": "surface Rh bonded to 9 Rh, and to Cl of the species", "atoms_like_it_with_itself": 4, "bond_lengths_ang": {"Rh": "2.62 to 2.75", "species Cl": [2.49]}, "height_over_the_clean_face's_outermost_heavy_atom_ang": 0.0, "binding_energy_eV": {"r²SCAN": 306.84, "RPBE": 306.84, "PBEsol": 306.85}, "shifts": [{"from": "the substrate's own line", "eV": {"r²SCAN": -0.38, "RPBE": -0.38, "PBEsol": -0.36}, "initial-state_part_in_r²SCAN_eV": -0.45, "final-state_part_in_r²SCAN_eV": 0.07}], "in_r²SCAN": {"bader_charge_without_and_with_the_hole_e": [0.07, -0.06], "range_of_the_like_atoms'_initial-state_shifts_from_this_one_eV": [-0.01, 0.05], "correction_for_the_hole's_images_already_included_eV": 0.0}}, {"line": "Rh 3d5/2", "atom": "Rh9", "which_is": "surface Rh bonded to 9 Rh, and to O of the species", "atoms_like_it_with_itself": 1, "bond_lengths_ang": {"Rh": "2.61 to 2.76", "species O": [2.13]}, "height_over_the_clean_face's_outermost_heavy_atom_ang": 0.1, "binding_energy_eV": {"r²SCAN": 307.07, "RPBE": 307.05, "PBEsol": 307.05}, "shifts": [{"from": "the substrate's own line", "eV": {"r²SCAN": -0.15, "RPBE": -0.17, "PBEsol": -0.17}, "initial-state_part_in_r²SCAN_eV": -0.23, "final-state_part_in_r²SCAN_eV": 0.08}], "in_r²SCAN": {"bader_charge_without_and_with_the_hole_e": [0.12, -0.01], "correction_for_the_hole's_images_already_included_eV": 0.0}}, {"line": "Rh 3d5/2", "atom": "Rh10", "which_is": "surface Rh bonded to 9 Rh, and to W of the species", "atoms_like_it_with_itself": 1, "bond_lengths_ang": {"Rh": "2.61 to 2.76", "species W": [2.45]}, "height_over_the_clean_face's_outermost_heavy_atom_ang": 0.0, "binding_energy_eV": {"r²SCAN": 307.12, "RPBE": 307.1, "PBEsol": 307.07}, "shifts": [{"from": "the substrate's own line", "eV": {"r²SCAN": -0.1, "RPBE": -0.12, "PBEsol": -0.15}, "initial-state_part_in_r²SCAN_eV": -0.36, "final-state_part_in_r²SCAN_eV": 0.26}], "in_r²SCAN": {"bader_charge_without_and_with_the_hole_e": [-0.14, -0.23], "correction_for_the_hole's_images_already_included_eV": 0.0}}], "agreement_of_the_functionals": {"shifts_whose_sign_they_agree_on": 9, "shifts_whose_sign_they_disagree_on": 0, "other_shifts_within_0.1_eV_of_zero_in_one_or_more": 1, "their_mean_span": "0.19 eV, or 10% of the shifts' mean size"}, "clean_face's_top_atoms'_binding_energies_in_r²SCAN_eV": ["Rh bonded to 9 Rh, 0.0 Å deep: 306.79", "Rh bonded to 12 Rh, 2.2 Å deep: 307.41"], "structure": {"about": "In Å, with z along the outward normal. The atoms with lines are numbered, and the rest of the species and the slab's nearest atoms follow.", "cell_ang": [[10.714, 0.0, 0.0], [-5.357, 9.279, 0.0], [0.0, 0.0, 21.0]], "atoms": ["W1 0.00 0.00 0.00", "Cl2 1.99 -2.10 -0.12", "Cl3 -1.73 -1.92 -0.07", "O4 -1.31 1.14 -0.02", "Cl5 1.79 1.49 0.36", "Cl6 0.16 -0.65 2.22", "Rh7 1.36 1.33 -1.99", "Rh8 -2.72 -0.99 -2.16", "Rh9 -1.39 1.38 -2.13", "Rh10 0.03 -0.99 -2.24", "Rh 2.76 -1.01 -2.15", "Rh 1.38 -3.33 -2.15", "Rh -1.33 -3.31 -2.13", "Rh 1.36 -0.21 -4.34", "Rh -2.67 3.65 -2.20", "Rh -3.98 -0.23 -4.33", "Rh -1.31 -0.22 -4.36", "Rh -5.34 -0.99 -2.20", "Rh -2.64 2.10 -4.33", "Rh 0.03 -2.55 -4.37", "Rh -4.03 1.35 -2.21", "Rh -4.02 -3.33 -2.21", "Rh -2.65 -2.53 -4.35", "Rh 2.69 3.64 -2.21", "Rh 0.03 2.08 -4.31", "Rh 0.02 3.67 -2.20", "Rh 4.05 1.34 -2.20", "Rh 2.69 2.10 -4.34", "Rh -6.64 -3.33 -2.21"]}, "run_times": ["the ground state of a slab in VASP, in PBEsol and then RPBE and then r²SCAN (70 atoms): 2,864 s on 16 vCPUs (Intel Xeon).", "a core hole of a slab in VASP, in PBEsol and then RPBE and then r²SCAN, 10 runs (70 atoms): 2,434 to 4,357 s each on 16 vCPUs (AMD EPYC, Intel Xeon)."]}